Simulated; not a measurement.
{"formula": "Al5O6(BO3)", "space_group": "Cmc2_1", "property": "Raman spectrum", "method": {"name": "harmonic modes at Γ, from force constants, Born charges and Raman tensors by perturbation theory in r²SCAN, with Placzek's formula for a powder's areas at 532 nm and 300 K, off resonance", "program": "The DFT code for the Raman tensors for the vibrations, the Born charges and the permittivity for the crystal's structure, with our own scripts for the modes, their symmetries and their areas", "known_error": "In our tests on 40 insulators, half of 110 measured Raman lines were met within 1.4%, and nine in ten within 7%; the line of largest area was the one that is measured strongest in 8 of 10 crystals (whose spectra we took from memory), and no efficiency was set against a measured one."}, "notes": ["Strongest means of largest area. Widths aren't calculated, and a narrow line may stand taller.", "Only a few kinds of bond are examined in naming a mode's motion, so it may also stretch others.", "Stability away from Γ wasn't calculated.", "The remaining notes are on the crystal's structure and ground state.", "The gap in r²SCAN is typically 20 to 30% too narrow, by our tests."], "caution": "Some of these results are doubtful; see the notes after them.", "structure": {"cell": {"a": 5.678, "b": 14.997, "c": 7.698}, "sites": [["Al", "4a", 0, 0.0563, 0.0001], ["Al", "4a", 0, 0.2031, 0.3508], ["Al", "4a", 0, 0.2444, 0], ["Al", "8b", 0.248, 0.116, 0.6844], ["B", "4a", 0, 0.4847, 0.4623], ["O", "4a", 0, 0.0456, 0.6115], ["O", "4a", 0, 0.1478, 0.1473], ["O", "4a", 0, 0.1695, 0.8161], ["O", "4a", 0, 0.3088, 0.2489], ["O", "4a", 0, 0.4536, 0.0911], ["O", "8b", 0.2104, 0.4523, 0.398], ["O", "8b", 0.2428, 0.1903, 0.4843]], "relaxed_in": "r²SCAN", "starting_structure": "a calculated one from the Materials Project"}, "values": {"lines_allowed_by_symmetry": 87, "strongest_line_cm-1": 1020, "strongest_line_percent_of_area": 12, "strongest_line_efficiency_1e-9_per_cm_per_sr": 2.0, "total_efficiency_1e-9_per_cm_per_sr": 16, "lines": [{"frequency_cm-1": 122, "symmetry": "A1", "area_percent_of_strongest": 39, "kinetic_energy_and_motion": "O 72%, Al 23%"}, {"frequency_cm-1": 135, "symmetry": "B2", "area_percent_of_strongest": 1, "kinetic_energy_and_motion": "O 79%, Al 19%"}, {"frequency_cm-1": 181, "symmetry": "A2", "area_percent_of_strongest": "<1", "kinetic_energy_and_motion": "O 61%, Al 39%"}, {"frequency_cm-1": 187, "symmetry": "B2", "area_percent_of_strongest": 2, "kinetic_energy_and_motion": "O 63%, Al 36%"}, {"frequency_cm-1": 189, "symmetry": "B1", "area_percent_of_strongest": "<1", "kinetic_energy_and_motion": "O 89%"}, {"frequency_cm-1": 200, "symmetry": "A1", "area_percent_of_strongest": 26, "kinetic_energy_and_motion": "Al 59%, O 40%"}, {"frequency_cm-1": 205, "symmetry": "A2", "area_percent_of_strongest": "<1", "kinetic_energy_and_motion": "O 73%, Al 26%"}, {"frequency_cm-1": 210, "symmetry": "B1", "area_percent_of_strongest": 2, "kinetic_energy_and_motion": "O 69%, Al 28%"}, {"frequency_cm-1": 225, "symmetry": "A2", "area_percent_of_strongest": "<1", "kinetic_energy_and_motion": "O 63%, Al 31%"}, {"frequency_cm-1": 243, "symmetry": "A1", "area_percent_of_strongest": 98, "kinetic_energy_and_motion": "O 57%, Al 39%"}, {"frequency_cm-1": 244, "symmetry": "B2", "area_percent_of_strongest": 7, "kinetic_energy_and_motion": "Al 56%, O 43%"}, {"frequency_cm-1": 249, "symmetry": "A1", "area_percent_of_strongest": 12, "kinetic_energy_and_motion": "O 56%, Al 40%"}, {"frequency_cm-1": 249, "symmetry": "B1", "area_percent_of_strongest": 3, "kinetic_energy_and_motion": "O 62%, Al 37%"}, {"frequency_cm-1": 251, "symmetry": "A2", "area_percent_of_strongest": 2, "kinetic_energy_and_motion": "O 56%, Al 42%"}, {"frequency_cm-1": 270, "symmetry": "B2", "area_percent_of_strongest": 4, "kinetic_energy_and_motion": "O 71%, Al 25%"}, {"frequency_cm-1": 274, "symmetry": "A2", "area_percent_of_strongest": 7, "kinetic_energy_and_motion": "Al 55%, O 45%"}, {"frequency_cm-1": 277, "symmetry": "B1", "area_percent_of_strongest": 9, "kinetic_energy_and_motion": "Al 61%, O 38%"}, {"frequency_cm-1": 284, "symmetry": "A1", "area_percent_of_strongest": 27, "kinetic_energy_and_motion": "O 73%, Al 24%"}, {"frequency_cm-1": 297, "symmetry": "B2", "area_percent_of_strongest": 3, "kinetic_energy_and_motion": "O 58%, Al 40%"}, {"frequency_cm-1": 309, "symmetry": "A2", "area_percent_of_strongest": "<1", "kinetic_energy_and_motion": "O 64%, Al 36%"}, {"frequency_cm-1": 317, "symmetry": "B1", "area_percent_of_strongest": "<1", "kinetic_energy_and_motion": "O 63%, Al 36%"}, {"frequency_cm-1": 323, "symmetry": "B2", "area_percent_of_strongest": "<1", "kinetic_energy_and_motion": "O 66%, Al 28%"}, {"frequency_cm-1": 330, "symmetry": "A2", "area_percent_of_strongest": 11, "kinetic_energy_and_motion": "Al 55%, O 42%"}, {"frequency_cm-1": 338, "symmetry": "A1", "area_percent_of_strongest": 43, "kinetic_energy_and_motion": "O 69%, Al 27%"}, {"frequency_cm-1": 352, "symmetry": "A1", "area_percent_of_strongest": 24, "kinetic_energy_and_motion": "O 61%, Al 38%"}, {"frequency_cm-1": 354, "symmetry": "B1", "area_percent_of_strongest": 1, "kinetic_energy_and_motion": "Al 73%, O 27%"}, {"frequency_cm-1": 358, "symmetry": "A2", "area_percent_of_strongest": 5, "kinetic_energy_and_motion": "Al 62%, O 37%"}, {"frequency_cm-1": 361, "symmetry": "B2", "area_percent_of_strongest": 6, "kinetic_energy_and_motion": "O 52%, Al 44%"}, {"frequency_cm-1": 367, "symmetry": "A1", "area_percent_of_strongest": 56, "kinetic_energy_and_motion": "O 66%, Al 32%"}, {"frequency_cm-1": 382, "symmetry": "A1", "area_percent_of_strongest": 14, "kinetic_energy_and_motion": "O 74%, Al 25%"}, {"frequency_cm-1": 384, "symmetry": "B2", "area_percent_of_strongest": 3, "kinetic_energy_and_motion": "O 51%, Al 44%"}, {"frequency_cm-1": 391, "symmetry": "B1", "area_percent_of_strongest": "<1", "kinetic_energy_and_motion": "Al 54%, O 43%"}, {"frequency_cm-1": 426, "symmetry": "B2", "area_percent_of_strongest": 2, "kinetic_energy_and_motion": "O 52%, Al 41%"}, {"frequency_cm-1": 430, "symmetry": "B2", "area_percent_of_strongest": 1, "kinetic_energy_and_motion": "O 64%, Al 34%"}, {"frequency_cm-1": 431, "symmetry": "A1", "area_percent_of_strongest": 2, "kinetic_energy_and_motion": "Al 48%, O 46%"}, {"frequency_cm-1": 435, "symmetry": "A2", "area_percent_of_strongest": 3, "kinetic_energy_and_motion": "O 77%, Al 23%; stretches Al–O"}, {"frequency_cm-1": 447, "symmetry": "B1", "area_percent_of_strongest": "<1", "kinetic_energy_and_motion": "O 70%, Al 28%; stretches Al–O"}, {"frequency_cm-1": 458, "symmetry": "B2", "area_percent_of_strongest": 3, "kinetic_energy_and_motion": "O 50%, Al 47%"}, {"frequency_cm-1": 466, "symmetry": "A1", "area_percent_of_strongest": 6, "kinetic_energy_and_motion": "Al 56%, O 43%"}, {"frequency_cm-1": 469, "symmetry": "B1", "area_percent_of_strongest": 1, "kinetic_energy_and_motion": "O 83%, Al 17%; stretches Al–O"}, {"frequency_cm-1": 475, "symmetry": "A2", "area_percent_of_strongest": 5, "kinetic_energy_and_motion": "O 83%, Al 15%; stretches Al–O"}, {"frequency_cm-1": 499, "symmetry": "B1", "area_percent_of_strongest": 4, "kinetic_energy_and_motion": "O 71%, Al 28%; stretches Al–O"}, {"frequency_cm-1": 507, "symmetry": "A1", "area_percent_of_strongest": 9, "kinetic_energy_and_motion": "Al 57%, O 41%"}, {"frequency_cm-1": 508, "symmetry": "A2", "area_percent_of_strongest": "<1", "kinetic_energy_and_motion": "O 60%, Al 40%; stretches Al–O"}, {"frequency_cm-1": 515, "symmetry": "B2", "area_percent_of_strongest": 4, "kinetic_energy_and_motion": "Al 61%, O 39%; stretches Al–O"}, {"frequency_cm-1": 520, "symmetry": "B2", "area_percent_of_strongest": 10, "kinetic_energy_and_motion": "O 53%, Al 45%; stretches Al–O"}, {"frequency_cm-1": 525, "symmetry": "A1", "area_percent_of_strongest": 17, "kinetic_energy_and_motion": "Al 50%, O 49%"}, {"frequency_cm-1": 546, "symmetry": "A1", "area_percent_of_strongest": 2, "kinetic_energy_and_motion": "Al 55%, O 44%"}, {"frequency_cm-1": 550, "symmetry": "B2", "area_percent_of_strongest": 1, "kinetic_energy_and_motion": "Al 61%, O 37%"}, {"frequency_cm-1": 573, "symmetry": "A2", "area_percent_of_strongest": 1, "kinetic_energy_and_motion": "O 73%, Al 27%; stretches Al–O"}, {"frequency_cm-1": 588, "symmetry": "B2", "area_percent_of_strongest": 2, "kinetic_energy_and_motion": "Al 65%, O 34%; stretches Al–O"}, {"frequency_cm-1": 590, "symmetry": "B1", "area_percent_of_strongest": 5, "kinetic_energy_and_motion": "O 63%, Al 36%; stretches Al–O"}, {"frequency_cm-1": 596, "symmetry": "A2", "area_percent_of_strongest": 2, "kinetic_energy_and_motion": "O 84%, Al 15%; stretches Al–O"}, {"frequency_cm-1": 598, "symmetry": "A1", "area_percent_of_strongest": 2, "kinetic_energy_and_motion": "Al 80%, O 20%; stretches Al–O"}, {"frequency_cm-1": 598, "symmetry": "B1", "area_percent_of_strongest": 7, "kinetic_energy_and_motion": "O 69%, Al 29%; stretches Al–O"}, {"frequency_cm-1": 603, "symmetry": "A1", "area_percent_of_strongest": 24, "kinetic_energy_and_motion": "O 64%, Al 36%; stretches Al–O"}, {"frequency_cm-1": 626, "symmetry": "B1", "area_percent_of_strongest": 2, "kinetic_energy_and_motion": "O 67%, Al 32%; stretches Al–O"}, {"frequency_cm-1": 633, "symmetry": "A2", "area_percent_of_strongest": 4, "kinetic_energy_and_motion": "O 58%, Al 39%; stretches Al–O"}, {"frequency_cm-1": 655, "symmetry": "B2", "area_percent_of_strongest": 3, "kinetic_energy_and_motion": "Al 56%, O 35%; stretches Al–O"}, {"frequency_cm-1": 668, "symmetry": "A1", "area_percent_of_strongest": 8, "kinetic_energy_and_motion": "B 38%, O 32%, Al 30%"}, {"frequency_cm-1": 674, "symmetry": "B1", "area_percent_of_strongest": 6, "kinetic_energy_and_motion": "O 53%, Al 46%; stretches Al–O"}, {"frequency_cm-1": 679, "symmetry": "B2", "area_percent_of_strongest": 3, "kinetic_energy_and_motion": "O 57%, Al 23%, B 20%; stretches Al–O"}, {"frequency_cm-1": 683, "symmetry": "A2", "area_percent_of_strongest": 3, "kinetic_energy_and_motion": "Al 56%, O 42%; stretches Al–O"}, {"frequency_cm-1": 694, "symmetry": "B2", "area_percent_of_strongest": 7, "kinetic_energy_and_motion": "O 68%, B 23%"}, {"frequency_cm-1": 697, "symmetry": "A1", "area_percent_of_strongest": 11, "kinetic_energy_and_motion": "O 47%, Al 35%, B 17%; stretches Al–O"}, {"frequency_cm-1": 720, "symmetry": "A1", "area_percent_of_strongest": 4, "kinetic_energy_and_motion": "O 57%, B 23%, Al 19%; stretches Al–O"}, {"frequency_cm-1": 726, "symmetry": "B2", "area_percent_of_strongest": "<1", "kinetic_energy_and_motion": "O 66%, Al 21%; stretches Al–O"}, {"frequency_cm-1": 727, "symmetry": "B1", "area_percent_of_strongest": 2, "kinetic_energy_and_motion": "O 83%; bends BO₃ groups"}, {"frequency_cm-1": 742, "symmetry": "A2", "area_percent_of_strongest": 1, "kinetic_energy_and_motion": "O 83%; bends BO₃ groups"}, {"frequency_cm-1": 771, "symmetry": "A1", "area_percent_of_strongest": 10, "kinetic_energy_and_motion": "O 80%, Al 19%; stretches Al–O"}, {"frequency_cm-1": 772, "symmetry": "B2", "area_percent_of_strongest": 1, "kinetic_energy_and_motion": "O 74%; bends BO₃ groups"}, {"frequency_cm-1": 790, "symmetry": "B2", "area_percent_of_strongest": 3, "kinetic_energy_and_motion": "O 76%, Al 21%; stretches Al–O"}, {"frequency_cm-1": 802, "symmetry": "A1", "area_percent_of_strongest": 16, "kinetic_energy_and_motion": "O 76%, Al 17%; stretches Al–O"}, {"frequency_cm-1": 861, "symmetry": "A1", "area_percent_of_strongest": 27, "kinetic_energy_and_motion": "O 87%; stretches Al–O"}, {"frequency_cm-1": 879, "symmetry": "A2", "area_percent_of_strongest": 15, "kinetic_energy_and_motion": "O 75%, Al 25%; stretches Al–O"}, {"frequency_cm-1": 880, "symmetry": "B1", "area_percent_of_strongest": 5, "kinetic_energy_and_motion": "O 75%, Al 25%; stretches Al–O"}, {"frequency_cm-1": 891, "symmetry": "A1", "area_percent_of_strongest": 19, "kinetic_energy_and_motion": "O 91%; stretches Al–O"}, {"frequency_cm-1": 893, "symmetry": "B2", "area_percent_of_strongest": 7, "kinetic_energy_and_motion": "O 78%, Al 20%; stretches Al–O"}, {"frequency_cm-1": 901, "symmetry": "B2", "area_percent_of_strongest": 7, "kinetic_energy_and_motion": "O 82%, Al 18%; stretches Al–O"}, {"frequency_cm-1": 901, "symmetry": "A1", "area_percent_of_strongest": 4, "kinetic_energy_and_motion": "O 79%, Al 21%; stretches Al–O"}, {"frequency_cm-1": 940, "symmetry": "B2", "area_percent_of_strongest": 2, "kinetic_energy_and_motion": "O 76%, Al 24%; stretches Al–O"}, {"frequency_cm-1": 1020, "symmetry": "A1", "area_percent_of_strongest": 100, "kinetic_energy_and_motion": "O 98%; stretches B–O symmetrically"}, {"frequency_cm-1": 1021, "symmetry": "B2", "area_percent_of_strongest": 10, "kinetic_energy_and_motion": "O 98%; stretches B–O symmetrically"}, {"frequency_cm-1": 1279, "symmetry": "A2", "area_percent_of_strongest": 2, "kinetic_energy_and_motion": "B 74%, O 26%; stretches B–O antisymmetrically"}, {"frequency_cm-1": 1281, "symmetry": "B1", "area_percent_of_strongest": "<1", "kinetic_energy_and_motion": "B 73%, O 26%; stretches B–O antisymmetrically"}, {"frequency_cm-1": 1340, "symmetry": "A1", "area_percent_of_strongest": 5, "kinetic_energy_and_motion": "B 71%, O 29%; stretches B–O antisymmetrically"}, {"frequency_cm-1": 1410, "symmetry": "B2", "area_percent_of_strongest": 4, "kinetic_energy_and_motion": "B 70%, O 29%; stretches B–O antisymmetrically"}], "optical_modes_by_where_symmetry_allows_them": {"Raman": "18A2", "Raman and infrared": "26A1 + 17B1 + 26B2"}, "mean_electronic_permittivity": 2.58}, "ground_state": {"method": "r²SCAN", "program": "dft", "energy_above_hull_meV_per_atom": 0, "magnetic_order": "none"}, "notes_on_the_results": {"notes": ["The line at 243 cm⁻¹ is 98% as strong as the strongest, so a small error could make them change places.", "In the vibration at 1020 cm⁻¹, with the largest move of an atom taken as 0.1 Å, the first-order changes of length include +0.08 to +0.11 Å for B–O (1.36 to 1.38 Å long, and changing most at 1.38) and −0.07 to +0.01 Å for Al–O (1.73 to 1.95 Å long, and changing most at 1.91).", "Polar modes are given at their transverse frequencies, with only the Raman area that is scattered within about 15 cm⁻¹ of those. Their longitudinal and oblique waves scatter at other frequencies, up to 1440 cm⁻¹, and are left out of the lines, the total and the shares.", "The structure was relaxed with older ones. The vibrations, the Born charges and the permittivity have the older ones too."]}, "run_times": {"this_property": ["r²SCAN DFPT Γ-point phonons, permittivity and Born charges with their ground state (30 atoms, 36 k-points, further k-points of its own for the field's response): 77 s on 16 vCPUs (AMD EPYC).", "r²SCAN DFPT Raman tensors and χ⁽²⁾ with their ground state (30 atoms, 18 k-points, further k-points of its own for the field's response): 1.8 min on 16 vCPUs (Intel Xeon).", "Together these used 50 vCPU-minutes."]}}